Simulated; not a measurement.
{"formula": "SrV2O6", "space_group": "C2/m", "property": "point defect", "of": {"defect": "La on Sr's site"}, "method": {"name": "HSE06 supercell at one k-point, with the atoms held where r²SCAN left them after a search in PBEsol, and corrected for its size", "program": "VASP 6.6.1, with our DFT code for the band gap and the permittivities, and pydefect 0.10.1 for the correction"}, "notes": ["Charges from +1 to −1 were calculated, in a supercell of 72 atoms whose images lie 9.8 Å apart. There, at one mean-value k-point, away from Γ, VASP relaxed twelve defect structures with PBEsol, and then, with r²SCAN, the best at each charge that the defect held. A relaxation stops, often at its first step in the second functional, once it is predicted to gain under 4 meV more in the first or 8 meV in the second, and that gain is counted. One that runs out of steps may have up to 50 meV left. The size correction (after Kumagai and Oba) uses a static permittivity of 9 to 32 by axis.", "Only the nearest neighbours are listed, so longer bonds may be left out.", "In such a compound of V, HSE06's gap may be too wide as well as too narrow, and the levels' depths err with it.", "The remaining notes are on the crystal's structure and ground state.", "In our tests on thirteen oxides of pentavalent V, the gap in r²SCAN was from 13% narrower than the measured one to 30% wider, and more often wider."], "caution": "Some of these results are doubtful; see the notes after them.", "values": {"host_band_gap_eV": 4.0, "stable_charges": [1, 0], "transition_levels": [{"charges": "+1/0", "above_valence_band_eV": 2.83, "below_conduction_band_eV": 1.16}]}, "structure": {"cell": {"a": 9.298, "b": 3.635, "c": 7.397, "beta": 109.35}, "sites": [["Sr", "2a", 0, 0, 0], ["V", "4i", 0.1858, 0, 0.6307], ["O", "4i", 0.0244, 0, 0.6794], ["O", "4i", 0.3019, 0, 0.4355], ["O", "4i", 0.3184, 0, 0.8488]], "relaxed_in": "r²SCAN", "starting_structure": "a calculated one from the Alexandria database"}, "ground_state": {"method": "r²SCAN", "program": "our DFT code", "energy_above_hull_meV_per_atom": 33, "magnetic_order": "none"}, "notes_on_the_results": {"notes": ["The perfect crystal gains by a distortion that a defect or a carrier set off in another calculation, so it is probably unstable at 0 K, and these numbers are for the undistorted form.", "VASP then ran HSE06 on two of the defect's structures and on the perfect cell, with the atoms held. Those are the states that were stable in r²SCAN or might become so, with any other spin that lay lowest in PBEsol but that neither of the two could hold, and the hybrid hasn't tested any other charge. The valence-band top is the perfect cell's highest level, moved by r²SCAN's step from its k-point to the true top, and the gap of 4.0 eV is HSE06's by our DFT code.", "As the Fermi level rises through the gap, the defect's charge goes from +1 to 0. (+1/0) lies 2.83 eV above the valence-band top and 1.16 eV below the conduction-band bottom. No negative state was found to be stable in the gap.", "Counting from the valence-band top, the study from r²SCAN's energies, in the same gap, has (+1/0) at 2.96 eV.", "At a charge of +1, it has 7 O at 2.39 to 2.80 Å, where Sr had 6 O at 2.47 Å, and lies 0.4 Å off the site. At a charge of 0, with one unpaired electron and 69% of the atoms' spin on one V, it has 6 O at 2.24 to 2.67 Å, where Sr had 6 O at 2.47 Å, and lies 0.5 Å off the site.", "At a charge of 0, HSE06 leaves a force of 2.1 eV/Å, net of any in the perfect cell, on an atom, so that state might gain up to some tenths of an eV by relaxing.", "Where La has a partly filled d or f shell, its levels are less sure, since its structures and spins come from semilocal functionals, and a hybrid too can misplace such a shell. At a charge of −1 the extra electrons spread widely from each of the search's usual starting structures that settled in PBEsol, whose conduction band lies too low. A DX centre isn't ruled out.", "The remaining notes are on the crystal's structure and ground state.", "The crystal lies 33 meV per atom above another structure of this formula, a measured one (COD 1540209) in space group Pnma."], "on_the_method": {"known_error": "Twenty donors' levels were 0.13 eV from measured ones on average, but the eight deeper than 0.1 eV were 0.3 off and the worst 1.2."}}, "run_times": {"this_property": ["Our DFT code, r²SCAN single point (9 atoms, 100 k-points): 10 s on 4 vCPUs (Intel Xeon).", "Our DFT code, HSE06 single point with band energies (9 atoms, 100 k-points, bands at 2 k-points): 44 s on 16 vCPUs (AMD EPYC).", "Our DFT code, r²SCAN single point with band energies (9 atoms, 192 k-points, bands at 4 k-points): 12 s on 4 vCPUs (Intel Xeon).", "Our DFT code, r²SCAN DFPT Γ-point phonons, permittivity and Born charges with their ground state (9 atoms, 120 k-points, further k-points of its own for the field's response): 17 s on 16 vCPUs (AMD EPYC).", "pydefect, finite-size charge corrections, 11 runs: 2 to 3 s each on 4 vCPUs (Intel Xeon), summing to 23 s.", "Its runs, timed or not, include those on the perfect crystal, and the semilocal search for the defect's structures."]}}